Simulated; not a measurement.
{"formula": "LaNi2SbP", "space_group": "P4/nmm", "property": "electric field gradients and quadrupole couplings", "method": {"name": "r²SCAN", "program": "our DFT code", "known_error": "In our tests on 74 crystals, 83 quadrupole couplings of various elements lay typically 10% from the measured ones, and within 25% four times in five, though small ones can be far off."}, "notes": ["The gradients are for atoms at rest. Vzz is the tensor's principal value of largest size. A coupling is the size of eQVzz/h, for the isotope's tabulated quadrupole moment Q (Stone, IAEA, INDC(NDS)-0833, 2021). A site's number counts its element's sites in the structure's order.", "Spin–orbit coupling is left out, which can move the gradients at and beside Sb. In our tests it moved some heavy elements' by next to nothing, and Bi's in Bi₂Se₃ by over half."], "caution": "Some of these results are doubtful; see the notes after them.", "values": {"sites": {"La": {"Vzz_1e21_V_per_m2": -3.54, "asymmetry": 0.0, "isotope": "139La", "quadrupole_coupling_size_MHz": 17.6, "highest_NQR_line_MHz": 3.78}, "Ni1": {"Vzz_1e21_V_per_m2": 0.54, "asymmetry": 0.0, "isotope": "61Ni", "quadrupole_coupling_size_MHz": 2.12, "highest_NQR_line_MHz": 1.06}, "Ni2": {"Vzz_1e21_V_per_m2": -0.47, "asymmetry": 0.0, "isotope": "61Ni", "quadrupole_coupling_size_MHz": 1.85, "highest_NQR_line_MHz": 0.926}, "Sb": {"Vzz_1e21_V_per_m2": 5.76, "asymmetry": 0.0, "Vzz_axis": "along c (towards a neighbouring Ni)", "isotope": "121Sb", "quadrupole_coupling_size_MHz": 75.7, "highest_NQR_line_MHz": 22.7}, "P": {"Vzz_1e21_V_per_m2": -4.01, "asymmetry": 0.0}}}, "structure": {"origin_choice": 2, "cell": {"a": 4.309, "c": 9.664}, "sites": [["La", "2c", 0.25, 0.25, 0.2698], ["Ni", "2a", 0.75, 0.25, 0], ["Ni", "2c", 0.25, 0.25, 0.5904], ["Sb", "2c", 0.25, 0.25, 0.8642], ["P", "2b", 0.75, 0.25, 0.5]], "relaxed_in": "r²SCAN", "starting_structure": "a calculated one, made by putting other elements into a structure from the Materials Project or the Crystallography Open Database and relaxing it with the learned potential PET-OMat"}, "ground_state": {"method": "r²SCAN", "program": "our DFT code", "energy_above_hull_meV_per_atom": 53, "magnetic_order": "none"}, "notes_on_the_results": {"notes": ["By Löwdin's projections, Sb's p orbital along the axis of Vzz holds 1.24 electrons, and the two across it 1.26 each on average. These counts move charge from anions to cations, so they compare only between sites with like neighbours, and to about 0.03 electron. In our tests an imbalance of under 0.2 electron followed the gradient poorly.", "The gradient at Ni1 and Ni2 is less sure than the known error says. In our repeats of gradients over 0.3 × 10²¹ V/m² that passed our other checks, our DFT code's and VASP's sizes differed by over a quarter at 17 of 48 sites of Ni and 12 of 44 of Ir, against 4% of all others.", "At La, Ni1, Ni2 and P, a coarser mesh of k-points may change the gradient by up to a quarter, or by 0.04 × 10²¹ V/m² where it is small."]}, "run_times": {"this_property": ["Our DFT code, r²SCAN single point with electric field gradients (10 atoms, 2,250 k-points): 22 s on 16 vCPUs (AMD EPYC).", "Our DFT code, r²SCAN single point with electric field gradients (10 atoms, 1,024 k-points): 36 s on 4 vCPUs (AMD EPYC).", "Our DFT code, r²SCAN single point (10 atoms, 486 k-points): 26 s on 4 vCPUs (AMD EPYC).", "Together these used 10 vCPU-minutes."]}}